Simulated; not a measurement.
{"formula": "CaZrO3", "space_group": "Pnma", "property": "the elastic constants, and the bulk, shear and Young's moduli", "method": {"name": "small strains, starting from the crystal as relaxed in r²SCAN", "program": "our DFT code", "run_in": "r²SCAN", "as_run": ["Our DFT code strained the relaxed crystal, in r²SCAN."], "in_general": "The cell is strained slightly along each independent direction, its atoms are relaxed, and the elastic constants are read from the stresses, in the ground state's own method and magnetic order. The moduli are Hill's means for a dense polycrystal at 0 K. They say how a perfect crystal gives at first, and nothing of when it yields or breaks. Our DFT code, VASP or ABINIT gives the forces and stresses, and our own scripts fit the constants to them. Outside our DFT code they also relax the atoms, and they correct VASP's stress for its cutoff."}, "notes": ["Our DFT code strained the relaxed crystal, in r²SCAN."], "structure": {"cell": {"a": 5.771, "b": 8.013, "c": 5.579}, "sites": [["Ca", "4c", 0.0516, 0.25, 0.4862], ["Zr", "4a", 0, 0, 0], ["O", "4c", 0.4583, 0.25, 0.6078], ["O", "8d", 0.2002, 0.5573, 0.6975]], "relaxed_in": "r²SCAN", "starting_structure": "a measured one from the Crystallography Open Database"}, "values": {"bulk_modulus_in_GPa": 163, "shear_modulus_in_GPa": 94, "Young's_modulus_in_GPa": 236}, "notes_on_the_results": {"notes": ["Elastic constants in GPa (atoms relaxed under strains of about 1%, x along a and y in the plane of a and b): C₁₁ = 311, C₁₂ = 91.1, C₁₃ = 118, C₂₂ = 294, C₂₃ = 90.5, C₃₃ = 269, C₄₄ = 84.6, C₅₅ = 97.9, C₆₆ = 96.3.", "A polycrystal, by Hill's mean: bulk modulus 163 GPa, shear modulus 93.6 GPa, Young's modulus 236 GPa, Poisson's ratio 0.26."]}, "run_times": {"this_calculation": ["Our DFT code, r²SCAN relaxation in a fixed cell for the elastic constants, 4 runs (20 atoms, 72 k-points): from 5 s (1 step) to 10 s (4 steps) on 16 vCPUs, summing to 32 s.", "Our DFT code, r²SCAN relaxation in a fixed cell for the elastic constants, 2 runs (20 atoms, 72 k-points, 4 steps): 3 s each on one H100 GPU.", "Our DFT code, r²SCAN relaxation in a fixed cell for the elastic constants (20 atoms, 72 k-points, 5 steps): 29 s on 4 vCPUs (AMD EPYC 9R45).", "Together these used 10 vCPU-minutes and 6 s of an H100."]}}